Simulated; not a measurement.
{"conductor": "Ir (fcc)", "boundary": "Σ57 (227)[1-10] symmetric tilt boundary", "disorientation_deg": 44.0, "series": ["The resistance of grain boundaries in Ir (fcc): symmetric tilt about [1-10]", "The resistance of the Σ57 (227)[1-10] symmetric tilt boundary in cubic conductors"], "method": "Landauer transmission at zero bias between two semi-infinite perfect crystals, from plane-wave PAW DFT in our DFT code, in r²SCAN, PBEsol, LAK (the meta-GGA of Lebeda, Aschebrock and Kümmel) and PBEsol+SOC (with spin–orbit coupling), all on one structure. The junction's potential comes from a slab of 230 atoms, with about 15 Å or more of each crystal, k-points that span 38 Å or more, a Gaussian smearing of 0.1 eV and no search for lower electronic states. Each crystal's potential comes from a bulk run of its own. The plane waves fade out smoothly around 570 eV in r²SCAN, 330 eV in PBEsol, 570 eV in LAK and 330 eV in PBEsol+SOC. The conductance per area, G, is averaged over the electrons' energies at 300 K, with the atoms at rest, and is summed over 385 inequivalent k-points in r²SCAN, which the program refined. With G₁ and G₂ the perfect crystals' ballistic conductances, the specific resistance is 1/G − (1/G₁ + 1/G₂)/2, a formula that takes the arriving electrons' directions to be randomised. 1 fΩ m² is 10⁻¹⁵ Ω m². In r²SCAN, PBEsol, LAK and PBEsol+SOC we left out the program's second self-consistent run, at 300 K and on refined k-points.", "structure_found_by": "The clean boundary is flat, ordered and at 0 K. 12,331 trials on interatomic potentials, ranked by the learned potential PET-MAD, proposed its forms. r²SCAN relaxed the best in a periodic bicrystal, whose boundaries are about 16 Å apart, and this is the lowest that ended soundly, or the simplest that ties with it. It was then set between two perfect crystals at r²SCAN's lattice, which were held at the offset of that bicrystal's grains, and r²SCAN relaxed the 29 Å between them again, in a slab with about 7 Å or more of each.", "tests": "On 15 ordered grain boundaries in 11 conductors, 25 Å of each crystal in the slab changed the resistance by at most 0.5%. Relaxing a region about 10 Å thicker around each of those boundaries changed its resistance by at most 2%. As a second code, SIESTA with TBtrans repeated 200 of our smaller ordered boundaries in PBEsol, on the same structures and by the same formula. Of those, 95 had a guest, and 183 were drawn at random. It gave no result on 2 more. Our DFT code's whole resistance differed from SIESTA's by a median 1.3%, and by at most 20%.", "lab_check": "This method missed its lab check. As a share of what measured polycrystals show for each boundary crossed, which is itself uncertain by up to twofold, the median resistance of clean coincidence boundaries was about 90% in Al, 20% in Cu and 20% in Ni. Against less certain measurements it was about 50% in Au and 80% in Mo. Aluminium's coherent twin resisted 9 times as much as in its one measurement, in each of two programs. Earlier studies by this method missed too, as real boundaries in bulk metals resisted more than the calculated ones.", "doubts": ["Some of these results are doubtful; see the notes after them."], "results": {"r²SCAN": {"specific_resistance_fOhm_m2": 0.433, "conductance_per_fOhm_m2": 1.085, "perfect_crystal's_ballistic_conductance_per_fOhm_m2": 2.05, "percent_of_channels_reflected": 47.0, "program's_estimate_of_the_k_sum's_error_in_the_conductance_percent": 0.7}, "PBEsol": {"specific_resistance_fOhm_m2": 0.429, "conductance_per_fOhm_m2": 1.095, "perfect_crystal's_ballistic_conductance_per_fOhm_m2": 2.07, "percent_of_channels_reflected": 47.0, "program's_estimate_of_the_k_sum's_error_in_the_conductance_percent": 0.8}, "LAK": {"specific_resistance_fOhm_m2": 0.449, "conductance_per_fOhm_m2": 1.059, "perfect_crystal's_ballistic_conductance_per_fOhm_m2": 2.02, "percent_of_channels_reflected": 47.5, "program's_estimate_of_the_k_sum's_error_in_the_conductance_percent": 0.7}, "PBEsol+SOC": {"specific_resistance_fOhm_m2": 0.487, "conductance_per_fOhm_m2": 0.9984, "perfect_crystal's_ballistic_conductance_per_fOhm_m2": 1.94, "percent_of_channels_reflected": 48.6, "program's_estimate_of_the_k_sum's_error_in_the_conductance_percent": 0.8}}, "range_across_methods_as_percent_of_their_mean": 12.9, "resistivity_that_one_such_boundary_across_a_line_every_10_nm_would_add_uOhm_cm": {"r²SCAN": 4.33, "PBEsol": 4.29, "LAK": 4.49, "PBEsol+SOC": 4.87}, "copper_calculated_likewise": {"boundary": "Σ57 (227)[1-10] symmetric tilt boundary", "specific_resistance_fOhm_m2": {"r²SCAN": 0.0958, "PBEsol": 0.0961, "LAK": 0.0981}, "this_boundary's_over_that": {"r²SCAN": 4.5, "PBEsol": 4.5, "LAK": 4.6}}, "the_boundary": {"about": "In r²SCAN, for the clean boundary in the periodic bicrystal. A bond joins atoms within 3.28 Å. An atom is disturbed if its neighbours lie, as a root mean square, over a tenth of the shortest bond from their places in either grain.", "lattice_constants_A": [3.845, 3.845, 3.845], "energy_J_m2": 1.423, "excess_volume_A3_per_A2": 0.2, "repeat's_area_A2": 55.8, "the_boundary's_plane_is": "a glide plane", "disturbed_atoms_per_nm2": 46.6, "net_bonds_missing_per_nm2": 14.3, "shortest_distances_A": {"bicrystal": {"Ir–Ir": 2.56}, "bulk": {"Ir–Ir": 2.72}}}, "its_electrons": {"method": "r²SCAN", "percent_reflected_at_0.15_eV_below_the_Fermi_level_at_it_and_0.15_eV_above": [48, 47, 46], "least_and_most_Bader_charge_e": {"between_the_crystals": {"Ir": [-0.04, 0.03]}, "in_the_lower_crystal": {"Ir": 0.0}}}, "structure": {"repeat_in_the_plane_A": [[2.7188, 0.0, 0.0], [0.0, 20.5266, 0.0]], "lower_crystal": {"fills_the_heights_below_A": 1.882, "vectors_A": [[-2.7188, 0.0, 0.0], [0.0, -20.5266, 0.0], [1.3594, -4.5014, 0.2546]], "atoms_A": [["Ir", 0.0, 15.395, 8.121]]}, "atoms_between_A": [["Ir", 0.0, 0.271, 2.017], ["Ir", 1.359, 16.303, 2.278], ["Ir", 0.0, 11.796, 2.515], ["Ir", 1.359, 7.287, 2.775], ["Ir", 0.0, 2.785, 3.035], ["Ir", 1.359, 18.821, 3.293], ["Ir", 0.0, 14.326, 3.542], ["Ir", 1.359, 9.813, 3.778], ["Ir", 0.0, 5.306, 4.046], ["Ir", 1.359, 0.807, 4.314], ["Ir", 0.0, 16.85, 4.578], ["Ir", 1.359, 12.342, 4.793], ["Ir", 0.0, 7.828, 5.057], ["Ir", 1.359, 3.325, 5.324], ["Ir", 0.0, 19.363, 5.598], ["Ir", 1.359, 14.874, 5.844], ["Ir", 0.0, 10.356, 6.052], ["Ir", 1.359, 5.845, 6.34], ["Ir", 0.0, 1.345, 6.609], ["Ir", 1.359, 17.392, 6.885], ["Ir", 0.0, 12.887, 7.07], ["Ir", 1.359, 8.374, 7.331], ["Ir", 0.0, 3.86, 7.618], ["Ir", 1.359, 19.896, 7.905], ["Ir", 0.0, 15.425, 8.151], ["Ir", 1.359, 10.9, 8.321], ["Ir", 0.0, 6.394, 8.625], ["Ir", 1.359, 1.877, 8.908], ["Ir", 0.0, 17.928, 9.206], ["Ir", 1.359, 13.428, 9.336], ["Ir", 0.0, 8.929, 9.602], ["Ir", 1.359, 4.411, 9.9], ["Ir", 0.0, 20.414, 10.213], ["Ir", 1.359, 15.964, 10.502], ["Ir", 0.0, 11.433, 10.578], ["Ir", 1.359, 6.964, 10.894], ["Ir", 0.0, 2.418, 11.199], ["Ir", 0.0, 13.947, 11.56], ["Ir", 1.359, 18.423, 11.575], ["Ir", 1.359, 9.46, 11.888], ["Ir", 0.0, 5.008, 12.151], ["Ir", 1.359, 0.454, 12.499], ["Ir", 1.359, 11.983, 12.825], ["Ir", 0.0, 16.446, 12.912], ["Ir", 0.0, 7.551, 13.181], ["Ir", 1.359, 3.073, 13.429], ["Ir", 0.0, 18.992, 13.863], ["Ir", 0.0, 13.936, 14.113], ["Ir", 0.0, 10.033, 14.155], ["Ir", 1.359, 5.619, 14.449], ["Ir", 0.0, 1.156, 14.713], ["Ir", 1.359, 15.885, 15.223], ["Ir", 1.359, 12.018, 15.498], ["Ir", 0.0, 3.71, 15.699], ["Ir", 0.0, 7.446, 15.898], ["Ir", 1.359, 19.826, 16.045], ["Ir", 1.359, 9.563, 16.439], ["Ir", 0.0, 17.709, 16.586], ["Ir", 0.0, 13.973, 16.785], ["Ir", 1.359, 1.754, 16.985], ["Ir", 1.359, 5.622, 17.261], ["Ir", 0.0, 11.419, 17.771], ["Ir", 1.359, 15.882, 18.035], ["Ir", 0.0, 20.297, 18.329], ["Ir", 0.0, 3.673, 18.371], ["Ir", 0.0, 8.729, 18.621], ["Ir", 1.359, 13.336, 19.055], ["Ir", 0.0, 17.814, 19.303], ["Ir", 0.0, 6.183, 19.572], ["Ir", 1.359, 1.72, 19.659], ["Ir", 1.359, 10.718, 19.985], ["Ir", 0.0, 15.272, 20.333], ["Ir", 1.359, 19.724, 20.596], ["Ir", 1.359, 8.159, 20.909], ["Ir", 0.0, 3.683, 20.924], ["Ir", 0.0, 12.681, 21.285], ["Ir", 1.359, 17.228, 21.589], ["Ir", 0.0, 1.17, 21.906], ["Ir", 1.359, 5.701, 21.981], ["Ir", 0.0, 10.15, 22.271], ["Ir", 1.359, 14.674, 22.583], ["Ir", 0.0, 19.192, 22.882], ["Ir", 1.359, 3.165, 23.148], ["Ir", 0.0, 7.665, 23.278], ["Ir", 1.359, 12.14, 23.576], ["Ir", 0.0, 16.658, 23.859], ["Ir", 1.359, 0.636, 24.163], ["Ir", 0.0, 5.162, 24.333], ["Ir", 1.359, 9.632, 24.579], ["Ir", 0.0, 14.124, 24.866], ["Ir", 1.359, 18.637, 25.153], ["Ir", 0.0, 2.624, 25.414], ["Ir", 1.359, 7.129, 25.599], ["Ir", 0.0, 11.609, 25.875], ["Ir", 1.359, 16.108, 26.144], ["Ir", 0.0, 0.093, 26.432], ["Ir", 1.359, 4.61, 26.64], ["Ir", 0.0, 9.099, 26.886], ["Ir", 1.359, 13.588, 27.16], ["Ir", 0.0, 18.091, 27.427], ["Ir", 1.359, 2.078, 27.691], ["Ir", 0.0, 6.587, 27.906], ["Ir", 1.359, 11.071, 28.17], ["Ir", 0.0, 15.569, 28.438], ["Ir", 1.359, 20.076, 28.706], ["Ir", 0.0, 4.063, 28.942], ["Ir", 1.359, 8.557, 29.19], ["Ir", 0.0, 13.048, 29.449], ["Ir", 1.359, 17.55, 29.709], ["Ir", 0.0, 1.533, 29.969], ["Ir", 1.359, 6.04, 30.206], ["Ir", 0.0, 10.534, 30.467]], "upper_crystal": {"fills_the_heights_above_A": 30.602, "vectors_A": [[2.7188, 0.0, 0.0], [0.0, 20.5266, 0.0], [-1.3594, 4.5014, 0.2546]], "atoms_A": [["Ir", 0.0, 5.132, 24.363]]}}, "notes_on_the_results": {"doubts": ["Its disturbed atoms lie in separate layers, or spread over more than 9 Å, so it may include a fault beside the named boundary, and its values are those of the whole."]}, "run_times": ["r²SCAN relaxation between two leads, in our DFT code (166 atoms): 1,384 s on 32 vCPUs (Intel Xeon).", "r²SCAN transmission in our DFT code (230 atoms): 253 s on one H100.", "PBEsol transmission in our DFT code (230 atoms): 206 s on one H100.", "LAK transmission in our DFT code (230 atoms): 255 s on one H100.", "PBEsol+SOC transmission in our DFT code (230 atoms): 1,286 s on one H100."]}